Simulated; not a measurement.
{"formula": "La4IrO7", "space_group": "C2/m", "property": "surface energy and work function", "of": {"face": "(3 0 -2)", "terminations": ["LaO3 (out of La2IrO7), with La at 0.29 Å, La2IrO5 (out of La2IrO7) at 2.14 Å and La at 2.42 Å beneath it as cut", "2 O (out of La2IrO7), with La at 0.26 Å, LaIrO4 (out of La2IrO7) at 2.09 Å and La at 2.38 Å beneath it as cut"]}, "method": {"name": "r²SCAN on a slab", "program": "dft", "known_error": "In our r²SCAN tests on four faces of Fe and Ni, work functions were 0.25 to 1.0 eV too low, and Fe's mean surface energy matched measurement; other magnets' are untested."}, "notes": ["The slab was started in the crystal's magnetic order, and no other was tried at the face.", "The surface stress is rough: in our test on one face of a metal, it went from 0.8 to 1.9 N/m with the mesh and the thickness.", "The cut isn't flat, but goes round some atoms.", "The cut breaks 18.2 La–O (2.31 to 3.01 Å) bonds per nm², for the two new faces together.", "The slab's two sides differ, so its energy and stress are their means, and any pair of numbers is in the order of the terminations.", "The slab is bare and stoichiometric. A learned potential (PET-OMat) chose its cut and starting positions, from which r²SCAN relaxed it, with its middle held. A reconstruction may have been missed, and no other thickness was tried.", "The values leave out spin–orbit coupling.", "The remaining notes are on the crystal's structure and ground state.", "Without a U, r²SCAN can turn an insulating oxide or halide with moments into a metal.", "r²SCAN can give a metal moments that are too large, or that the real one lacks, and can choose the wrong order."], "caution": "The crystal's structure or ground state is in some doubt; see the notes after the results.", "values": {"mean_surface_energy_J_per_m2": 0.99, "work_function_eV": [2.71, 3.49], "mean_tensile_surface_stress_averaged_over_directions_N_per_m": 1.7, "outer_atoms_move_out_from_slab_middle_A": [{"La": -0.32, "O": {"least": -0.18, "greatest": 0.02}}, {"O": {"least": -0.3, "greatest": -0.14}}]}, "structure": {"cell": {"a": 13.613, "b": 3.939, "c": 9.494, "beta": 132.93}, "sites": [["La", "4i", 0.2488, 0, 0.8387], ["La", "4i", 0.4156, 0, 0.6133], ["Ir", "2a", 0, 0, 0], ["O", "2b", 0, 0.5, 0], ["O", "4i", 0.0911, 0, 0.895], ["O", "4i", 0.2044, 0, 0.5563], ["O", "4i", 0.3736, 0, 0.3107]], "relaxed_in": "r²SCAN", "starting_structure": "a calculated one from the Alexandria database", "slab": {"atoms": 60, "thickness_A": 10.6, "surface_cell": {"a": 3.94, "b": 22.27, "gamma": 90.0}}}, "ground_state": {"method": "r²SCAN", "program": "dft", "energy_above_hull_meV_per_atom": 60, "magnetic_order": "ferromagnetic", "kind_of_order_is_decided_in_this_method": false}, "notes_on_the_results": {"notes": ["Another cut of this face gives 1.07 J/m².", "The remaining notes are on the crystal's structure and ground state.", "The magnetic order is undecided, since the lowest states are too close to rank with confidence.", "The ground state's Fermi level lies about 0.6 eV below a gap of about 1.1 eV, with 1 hole between them for every 12 atoms.", "Spin–orbit coupling takes the ground state's largest spin moment from 0.27 to 0.12 μB."]}, "run_times": {"this_property": ["The learned potential PET-OMat, first guess at the structure, which DFT may not use (12 atoms): 11 s on 4 vCPUs (AMD EPYC).", "The learned potential PET-OMat, screening and relaxations of candidate slabs, 3 runs (at most 96 atoms): from 55 s (1 face) to 12 min (16 faces) on 16 vCPUs (AMD EPYC), summing to 14 min.", "r²SCAN relaxation in a fixed cell, 4 runs (spin-polarised, cell with vacuum): from 87 s (24 atoms, 50 k-points, 6 steps) to 9.3 min (60 atoms, 20 k-points, 9 steps) on 16 vCPUs (AMD EPYC), summing to 22 min.", "r²SCAN single point, 7 runs (spin-polarised): from 1.8 min (24 atoms, 112 k-points, cell with vacuum) to 10 min (60 atoms, 42 k-points, cell with vacuum) on 16 vCPUs, summing to 33 min.", "r²SCAN single point with band energies (72 atoms, 36 k-points, bands at 14 k-points, spin-polarised, cell with vacuum): 4.3 min on 16 vCPUs (AMD EPYC).", "Together these used 19 vCPU-hours.", "These runs were for 4 cuts of its faces together."]}}